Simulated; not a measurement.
{"formula": "Mg3CdBr8", "space_group": "R-3m", "property": "effective masses", "method": {"name": "r²SCAN+rVV10 without spin–orbit coupling or phonons, as the bare bands' conductivity masses, averaged over each edge's carriers at 300 K", "program": "The DFT code and BoltzTraP2 26.3.1", "known_error": "In our tests against HSE06 with spin–orbit coupling, r²SCAN's mean masses were 8% off for the electrons of 12 semiconductors and 13% off for the holes of nine, which were mostly too light."}, "notes": ["A carrier's mass is the harmonic mean over directions.", "The distance to the next band is the least at one k-point, among the states within 0.1 eV of the edge.", "Coordinates of k are in the reciprocal axes of the conventional cell.", "The remaining notes are on the crystal's structure and ground state.", "The gap of a halide in r²SCAN+rVV10 is typically 25 to 35% too narrow, by our tests."], "structure": {"cell": {"a": 7.743, "c": 18.864}, "sites": [["Mg", "9d", 0.5, 0, 0.5], ["Cd", "3b", 0, 0, 0.5], ["Br", "6c", 0, 0, 0.246], ["Br", "18h", 0.1618, 0.8382, 0.0859]], "relaxed_in": "r²SCAN+rVV10", "starting_structure": "a calculated one from the Alexandria database"}, "values": {"electron_mass_mₑ": 0.4, "electron_masses_by_direction_mₑ": {"in the ab plane": 0.36, "along c": 0.51}, "electron_density_of_states_mass_mₑ": 0.39, "effective_density_of_conduction_states_at_300_K_per_cm3": 6.1e+18, "conduction_bottom_at": "Γ", "distance_to_the_next_conduction_band_eV": 1.31, "hole_mass_mₑ": 2.6, "hole_masses_by_direction_mₑ": {"in the ab plane": 2.4, "along c": 3.0}, "hole_density_of_states_mass_mₑ": 8.2, "effective_density_of_valence_states_at_300_K_per_cm3": 5.9e+20, "valence_top_at": "zone-boundary point k = (0, 0.5, 1)", "distance_to_the_next_valence_band_eV": 0.0}, "ground_state": {"method": "r²SCAN+rVV10", "program": "dft", "energy_above_hull_meV_per_atom": 5, "magnetic_order": "none"}, "notes_on_the_results": {"notes": ["The remaining notes are on the crystal's structure and ground state.", "The crystal's relaxation began in space group C2/m with 12 atoms in the primitive cell, and ended within 0.03 Å of the higher symmetry of space group R-3m."]}, "run_times": {"this_property": ["r²SCAN+rVV10 single point with band energies, 2 runs (12 atoms, 3×3×3 k-mesh): 7 s (bands at 14 k-points) and 9 s (bands at 28 k-points) on 4 vCPUs (AMD EPYC).", "r²SCAN+rVV10 single point with band energies, 4 runs (12 atoms, 3×3×3 k-mesh): from 6 s (bands at 266 k-points) to 16 s (bands at 320 k-points) on 16 vCPUs, summing to 50 s.", "BoltzTraP2, band interpolation and Boltzmann transport (12 atoms, 7 bands, 446 irreducible k-points): 15 s on 4 vCPUs (AMD EPYC).", "Together these used 15 vCPU-minutes."]}}